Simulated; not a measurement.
{"formula": "ZrRhIrSn", "space_group": "F-43m", "property": "Mössbauer parameters", "of": {"nucleus": "193Ir"}, "method": {"name": "r²SCAN", "program": "dft", "known_error": "These runs use the DFT code's usual PAW data, as the ground state did."}, "notes": ["The hyperfine field rests on the calculated magnetic order, leaves out its orbital and dipolar parts, which can be as large, and isn't given as a value. It has hardly been tested at this nucleus, and may be several times off.", "Spin–orbit coupling is left out, which can move the gradients at and beside Ir and Sn. In our tests it moved some heavy elements' by next to nothing, and Bi's in Bi₂Se₃ by over half.", "The gradients are those of the magnetic state, whose order, uneven filling of the orbitals or slight distortion can give a site a gradient or an asymmetry that the structure's symmetry forbids.", "The remaining notes are on the crystal's structure and ground state.", "The magnetic orders were compared without spin–orbit coupling, which is strong on Rh, and can change which is lowest."], "caution": "The crystal's structure or ground state is in some doubt; see the notes after the results.", "values": {"sites": {"Ir": {"isomer_shift_mm_per_s": 0.15, "quadrupole_splitting_mm_per_s": 0.03, "Vzz_1e21_V_per_m2": 0.22, "asymmetry": 0, "Vzz_axis": "along ⟨111⟩ (along its bonds to Sn and Zr)", "contact_hyperfine_field_T": null}}}, "structure": {"cell": {"a": 6.509}, "sites": [["Zr", "4a", 0, 0, 0], ["Rh", "4c", 0.25, 0.25, 0.25], ["Ir", "4d", 0.75, 0.75, 0.75], ["Sn", "4b", 0.5, 0.5, 0.5]], "relaxed_in": "r²SCAN", "starting_structure": "a calculated one from the Alexandria database"}, "ground_state": {"method": "r²SCAN", "program": "dft", "energy_above_hull_meV_per_atom": 106, "magnetic_order": "antiferromagnetic"}, "notes_on_the_results": {"notes": ["The parameters are for atoms at rest. Velocities are for the γ ray of 73 keV. The splitting has the sign of eQVzz, for the ground level's tabulated quadrupole moment Q of +751 mb (Stone, IAEA, INDC(NDS)-0833, 2021).", "At Ir the calculation gives a contact hyperfine field of size 0.2 T.", "By Löwdin's projections in the DFT code, Ir's d orbitals hold 8.14 electrons, and dxy + dx²−y² − (dxz + dyz)/2 − dz² is 0.00, with z along the axis of Vzz. These counts move charge from anions to cations, so they compare only between sites with like neighbours, and to about 0.03 electron. A positive imbalance makes Vzz more positive, but uneven p orbitals, which aren't counted, often outweigh it.", "The isomer shift is against Ir metal, from the density at the nucleus by a straight line that is fitted to the measured shifts of 7 sites. So few sites make the known error itself unsure, and five of them are complex ions, which we calculated in salts of our own choice.", "The structure's symmetry would allow no gradient at Ir, but the magnetic order, or a distortion too slight to be shown, breaks that symmetry.", "The remaining notes are on the crystal's structure and ground state.", "DFT often gives a metal weak moments that the real one lacks, so this one's may not be real."]}, "run_times": {"this_property": ["r²SCAN single point with electric field gradients (8 atoms, 2,916 k-points, spin-polarised): 66 s on 16 vCPUs (Intel Xeon).", "r²SCAN single point with electric field gradients on a coarser k-mesh as a check (8 atoms, 1,372 k-points, spin-polarised): 4.2 min on 4 vCPUs (Intel Xeon).", "r²SCAN single point (8 atoms, 1,728 k-points, spin-polarised): 82 s on 16 vCPUs (Intel Xeon).", "Together these used 56 vCPU-minutes."]}}